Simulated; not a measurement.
{"formula": "C6H6BBrO2", "space_group": "P-1", "property": "Bader charges", "method": {"name": "r²SCAN+rVV10, with Bader's analysis of the density", "program": "our DFT code", "known_error": "In our tests on over 100 crystals, our DFT code's and VASP's mean charges of an element differed by 0.01 e in the median, and by about 0.3 e at most, in perchlorates, where our DFT code's match a calculation with all the electrons."}, "notes": ["Sites are numbered by element in the order of the structure's list, and are given only where an element's atoms differ by 0.05 e or more.", "A Bader charge is not an oxidation state: in a salt it's usually smaller, and in an alloy it also counts how the atoms share the space.", "Our own script averages the atoms' charges, and gives any maximum of the density on a bond between two like atoms of a non-metal or metalloid to those atoms.", "The remaining notes are on the crystal's structure and ground state.", "In a crystal of molecules, the gap in r²SCAN+rVV10 was typically 35 to 45% narrower than by G₀W₀ in our tests."], "values": {"mean_charges_e": {"C": -0.14, "H": 0.26, "B": 2.3, "O": -1.45, "Br": -0.1}, "charges_of_unlike_sites_e": {"C1": -0.66, "C2": -0.13, "C3": 0.01, "C4": -0.04, "C5": -0.04, "C6": 0.02, "H1": 0.64, "H2": 0.08, "H3": 0.64, "H4": 0.07, "H5": 0.07, "H6": 0.05}, "mean_basin_volumes_Å3": {"C": 11.4, "H": 4.9, "B": 2.0, "O": 17.4, "Br": 37.5}}, "structure": {"cell": {"a": 4.954, "b": 7.109, "c": 10.614, "alpha": 106.31, "beta": 96.27, "gamma": 99.84}, "sites": [["C", "2i", 0.0216, 0.1464, 0.1857], ["C", "2i", 0.0499, 0.8608, 0.3178], ["C", "2i", 0.1911, 0.1576, 0.7686], ["C", "2i", 0.2024, 0.0138, 0.8336], ["C", "2i", 0.26, 0.1593, 0.2744], ["C", "2i", 0.276, 0.0181, 0.3408], ["H", "2i", 0.2339, 0.5741, 0.9909], ["H", "2i", 0.3671, 0.2799, 0.784], ["H", "2i", 0.4108, 0.3701, 0.1], ["H", "2i", 0.391, 0.0282, 0.9011], ["H", "2i", 0.463, 0.0306, 0.4081], ["H", "2i", 0.438, 0.2825, 0.2939], ["B", "2i", 0.005, 0.3047, 0.1109], ["O", "2i", 0.2383, 0.4169, 0.0875], ["O", "2i", 0.2475, 0.6655, 0.9359], ["Br", "2i", 0.0732, 0.6639, 0.4063]], "relaxed_in": "r²SCAN+rVV10", "starting_structure": "a measured one from the Crystallography Open Database"}, "ground_state": {"method": "r²SCAN+rVV10", "program": "our DFT code", "energy_above_hull_meV_per_atom": 182, "magnetic_order": "none"}, "notes_on_the_results": {"notes": ["The remaining notes are on the crystal's structure and ground state.", "Its volume ends 7% smaller than in the measured structure from which it began. The calculation leaves out thermal and zero-point expansion."]}, "run_times": {"this_property": ["Our DFT code, r²SCAN+rVV10 single point with Bader charges (32 atoms, 120 k-points): 19 s on 16 vCPUs (Intel Xeon)."]}}